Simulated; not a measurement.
{"formula": "Ca3Ga2N4", "space_group": "C2/m", "property": "elastic stiffness", "method": {"name": "r²SCAN, from the stresses under strains of about 1% with the atoms relaxed, at 0 K", "program": "dft", "known_error": "In our tests of r²SCAN on semiconductors and insulators without moments, the bulk modulus was typically 6% from the measured one (167 crystals), and the shear modulus 4%, mostly too high (57)."}, "notes": ["The constants are the independent ones, in Voigt's notation, with x along a and y in the plane of a and b.", "The first three moduli are a polycrystal's, as Hill's means of Reuss's and Voigt's bounds, and they give the sound speeds and the Debye temperature. The hydrostatic bulk modulus is a single crystal's, in the limit of zero pressure. The minimum conductivity is Cahill's estimate of what vibrations alone would carry in the same solid fully disordered, at high temperature, and isn't the crystal's.", "An elastically stable crystal can still have unstable vibrations.", "The remaining notes are on the crystal's structure and ground state.", "The gap in r²SCAN is typically 20 to 30% too narrow, by our tests."], "caution": "The crystal's structure or ground state is in some doubt; see the notes after the results.", "structure": {"cell": {"a": 11.468, "b": 3.413, "c": 8.665, "beta": 130.07}, "sites": [["Ca", "2a", 0, 0, 0], ["Ca", "4i", 0.1781, 0, 0.7915], ["Ga", "4i", 0.3649, 0, 0.6429], ["N", "4i", 0.2401, 0, 0.3488], ["N", "4i", 0.4246, 0, 0.1304]], "relaxed_in": "r²SCAN", "starting_structure": "a calculated one from the Alexandria database"}, "values": {"bulk_modulus_GPa": 109, "shear_modulus_GPa": 66.8, "young_modulus_GPa": 166, "poisson_ratio": 0.25, "elastically_stable": true, "elastic_constants_GPa": {"C11": 197, "C12": 49.7, "C13": 62.8, "C22": 216, "C23": 54.6, "C33": 238, "C44": 73.2, "C55": 43.5, "C66": 70.0, "C15": -14.3, "C25": 0.1, "C35": 12.6, "C46": 2.4}, "density_g_per_cm3": 4.04, "hydrostatic_bulk_modulus_GPa": 109, "bulk_modulus_bounds_GPa": [109, 109], "shear_modulus_bounds_GPa": [64.0, 69.6], "universal_anisotropy_index": 0.44, "bulk_over_shear_modulus": 1.63, "young_moduli_along_x_y_z_GPa": [167, 197, 204], "linear_compressibilities_along_x_y_z_per_TPa": [3.5, 3.18, 2.53], "longitudinal_sound_speed_km_per_s": 7.0, "transverse_sound_speed_km_per_s": 4.07, "mean_sound_speed_km_per_s": 4.51, "debye_temperature_K": 552, "minimum_lattice_thermal_conductivity_W_per_m_K": 1.4}, "measured": ["Measured on Ca3Ga2N4 (α, C2/c): density 4.211 g/cm³ (monoclinic, X-ray density).", "Measured on Ca3Ga2N4 (β, tetragonal): density 4.195 g/cm³ (X-ray density)."], "ground_state": {"method": "r²SCAN", "program": "dft", "energy_above_hull_meV_per_atom": 15, "magnetic_order": "none"}, "notes_on_the_results": {"notes": ["The remaining notes are on the crystal's structure and ground state.", "The crystal lies 15 meV per atom above another structure of this formula, a measured one (COD 4323350) in space group C2/c."]}, "run_times": {"this_property": ["r²SCAN relaxation in a fixed cell for the elastic constants, 9 runs (9 atoms, 160 k-points): from 7 s (4 steps) to 16 s (5 steps) on 16 vCPUs (AMD EPYC), summing to 93 s."]}}